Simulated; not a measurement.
{"formula": "K3ErSi3O8(OH)2", "space_group": "Pnma", "property": "point defect", "of": {"defect": "P on Si's site", "site": ["Si", "8d", 0.0986, 0.6035, 0.9126]}, "method": {"name": "HSE06 supercell at one k-point, with the atoms held where r²SCAN left them after a search in PBEsol, and corrected for its size", "program": "VASP 6.6.1, with our DFT code for the band gap and the permittivities, and pydefect 0.10.1 for the correction"}, "notes": ["Charges from +1 to −1 were calculated, in a supercell of 152 atoms whose images lie 11.7 Å apart. There, at one mean-value k-point, away from Γ, VASP relaxed twelve defect structures with PBEsol, and then, with r²SCAN, the best at each charge that the defect held. A relaxation stops, often at its first step in the second functional, once it is predicted to gain under 4 meV more in the first or 8 meV in the second, and that gain is counted. One that runs out of steps may have up to 50 meV left. The size correction (after Kumagai and Oba) uses a static permittivity of 6.5 to 12.2 by axis. Of two sites it is on the one that is lowest at a charge of +1, by 0.13 eV in PBEsol. Its other charges were started only there, and on another site its levels may differ.", "Only the nearest neighbours are listed, so longer bonds may be left out.", "The remaining notes are on the crystal's structure and ground state.", "Er is calculated as trivalent, with its 4f electrons held in the core, so their moment and levels are left out. Its PAW file is pslibrary's, regenerated with an added f projector that was set by agreement with VASP.", "The gap in r²SCAN is usually too narrow, but the 4f levels that are left out, above all Pr's and Tb's, can really lie inside a wide gap, and make the real one narrower still."], "caution": "Some of these results are doubtful; see the notes after them.", "structure": {"cell": {"a": 13.141, "b": 13.466, "c": 5.846}, "sites": [["K", "4c", 0.1273, 0.25, 0.0815], ["K", "8d", 0.1379, 0.0151, 0.4135], ["Er", "4c", 0.4596, 0.25, 0.9135], ["H", "8d", 0.0713, 0.0619, 0.8859], ["Si", "4c", 0.2474, 0.25, 0.5853], ["Si", "8d", 0.0986, 0.6035, 0.9126], ["O", "4c", 0.1261, 0.25, 0.5756], ["O", "4c", 0.2962, 0.25, 0.8351], ["O", "8d", 0.0313, 0.6307, 0.1354], ["O", "8d", 0.0429, 0.6305, 0.6765], ["O", "8d", 0.1305, 0.0166, 0.9133], ["O", "8d", 0.2128, 0.6532, 0.9336]], "relaxed_in": "r²SCAN", "starting_structure": "a calculated one from the Materials Project"}, "values": {"host_band_gap_eV": 6.53, "stable_charges": null, "transition_levels": [{"charges": "+1/-1", "above_valence_band_eV": null, "below_conduction_band_eV": null}]}, "ground_state": {"method": "r²SCAN", "program": "our DFT code", "energy_above_hull_meV_per_atom": 0, "magnetic_order_without_4f_moments": "none"}, "notes_on_the_results": {"notes": ["VASP then ran HSE06 on three of the defect's structures and on the perfect cell, with the atoms held. Those are the states that were stable in r²SCAN or might become so, and the hybrid hasn't tested any other charge. The valence-band top is the perfect cell's highest level, moved by r²SCAN's step from its k-point to the true top, and the gap of 6.5 eV is HSE06's by our DFT code. The 4f electrons of Er are held in the core, so any band edge, level or trapping that they would bring is left out.", "As the Fermi level rises through the gap, the defect's charge seems to go from +1 to −1. (+1/−1) isn't settled: at a charge of 0, the study in r²SCAN, with self-interaction taken out, traps its electron, and the hybrid binds it less than that study does, and by under 0.6 eV if at all, on a structure from that study. Whatever that state's energy, the charges +1 and −1 cross 5.51 eV above the valence-band top and 1.02 eV below the conduction-band bottom, so the donor level is at least that deep. The charge of −1 may not be stable at all, since the state at a charge of 0 may lie lower.", "Counting from the valence-band top, the study from r²SCAN's energies, in the same gap, has (+1/0) at 5.22 eV; (0/−1) unsettled at 5.61 eV. That study's energy at a charge of 0 isn't plain r²SCAN's, whose self-interaction tends to spread a carrier. The trapped electron's energy is taken from its orbital, as calculated in the same structure without that carrier. Not all of that study's levels are settled.", "At a charge of +1, it has 4 O at 1.52 to 1.57 Å, where Si had 4 O at 1.60 to 1.67 Å. At a charge of −1, it has 3 O at 1.61 to 1.70 Å, where Si had 4 O at 1.60 to 1.67 Å (of which 1 O is now 2.58 Å away), and lies 0.5 Å off the site, and 2 O atoms have moved 0.7 to 0.9 Å away from the defect's site.", "At a charge of +1, HSE06 leaves a force of 0.8 eV/Å, net of any in the perfect cell, on an atom, so that state might gain up to some tenths of an eV by relaxing. With self-interaction taken out, the study in r²SCAN traps an electron 1.32 eV from the conduction-band bottom, at a charge of 0. Methods can differ by half an eV or more on such a carrier, even on one structure.", "At a charge of +1 at least one starting structure didn't settle, or rearranged the whole cell, and is left out.", "These further numbers aren't settled. A state at a charge of 0 isn't counted, since a carrier is bound less than in r²SCAN with its self-interaction taken out. If it is counted, then by HSE06's own states, at +1, 0 and −1, the metastable (+1/0) lies 0.04 eV below the conduction-band bottom.", "HSE06 often makes so wide a gap too narrow, by a few tenths of an eV or, in the widest, by over 2 eV, so levels may lie further from one edge or both than is given, and one just inside the true gap may be missed."], "on_the_method": {"known_error": "Twenty donors' levels were 0.13 eV from measured ones on average, but the eight deeper than 0.1 eV were 0.3 off and the worst 1.2."}}, "run_times": {"this_property": ["Our DFT code, r²SCAN single point (76 atoms, 8 k-points): 34 s on 4 vCPUs (AMD EPYC).", "Our DFT code, HSE06 single point (76 atoms, 6 k-points): 3.7 min on 32 vCPUs (AMD EPYC).", "Our DFT code, r²SCAN single point with band energies (76 atoms, 45 k-points, bands at 4 k-points): 25 s on 16 vCPUs (AMD EPYC).", "Our DFT code, r²SCAN DFPT Γ-point phonons, permittivity and Born charges with their ground state (76 atoms, 8 k-points): 67 min on 16 vCPUs (AMD EPYC).", "pydefect, finite-size charge corrections, 16 runs: 2 to 5 s each on 4 vCPUs, summing to 55 s.", "Its runs, timed or not, include those on the perfect crystal, and the semilocal search for the defect's structures."]}}